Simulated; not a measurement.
{"material": "amorphous Zr₀.₆Si₀.₄O₁.₇₁N₀.₁₉ on GaN", "family": "amorphous insulators on GaN and silicon carbide", "design": {"channel": "GaN", "host": "Zr", "guest": "Si", "share": 0.4, "nitrogen": 0.1}, "what": "one periodic stack of amorphous Zr₀.₆Si₀.₄O₁.₇₁N₀.₁₉ and GaN(0001), with two interfaces", "formula": "Ga120Zr24H18N128O77Si16", "method": "Quenched from the melt with the learned potential PET-MAD, and partly relaxed in r²SCAN with the channel's inner planes held. The barriers use this stack's line-up, HSE06 edges for the channel, and dielectric-dependent PBE0 edges for the vibrating glass. The channel is two mirrored halves, whose backs are capped with hydrogen and face each other across a gap.", "check_against_measurements": {"summary": "Barriers for holes were compared with 18 photoemission values from three groups, mostly of simple oxides on GaN. A change of insulator within one group's values was 0.63 eV off, against 1.03 eV for predicting no change, but among the metal oxides alone it was hardly better than predicting no change. Barriers for electrons failed the same check (1.6 eV off, no better than no change), and oxynitrides, the interface's own dipole and the other properties are unchecked.", "properties": {"barrier for holes": {"bar": "missed, with an error in a change of 0.63 eV, where 0.5 was allowed and predicting no change gives 1.03", "least_change_taken_as_resolved": "0.65 eV"}}, "failed": {"barrier for electrons": "an error in a change of 1.63 eV, against a bar of 0.50 and 1.60 for predicting no change"}}, "known_limit": "Against 12 measured cases on GaN and SiC, ten of this method's conduction edges were within about 0.8 eV, as often high as low. MgO's was about 3 eV too low, and that of an oxide of Al and Ti 1.5 eV too high. So a change in the barrier for electrons between insulators was no better than predicting none.", "caveats": ["By our own rule, a cell is partly crystallised if its cations' strongest Bragg peak is over half a perfect crystal's. Glassy ones have 0.15 to 0.4 of it, and some lie between.", "The hybrid's gaps of these glasses can miss those of real films by about 2 eV either way. Silica's is 9.9 eV against a measured 8.9 (Afanas'ev and Stesmans, 2000), and MgO's barriers on GaN are 2.3 eV for holes and 0.1 for electrons, against a measured 1.2 and 2.8 (Supardan and colleagues, 2019)."], "against_photoemission": "This very pair wasn't compared. In the check's ZrO₂ on GaN, the insulator's conduction edge over the channel's valence edge is 0.32 eV below one group's measured value, and the barrier for holes is 0.75 eV above one group's measured value. Nitrogen moves the valence edge, and this design may miss by another amount.", "quench_ps": 13.8, "partly_crystallised": false, "strongest_bragg_peak_of_the_cations": 0.203, "barriers_ev": {"electrons": 2.011, "holes": 0.89}, "r2scan_gap_at_one_k_point_ev": 2.173, "largest_force_left_ev_angstrom": 0.027, "structure_from_learned_potential": {"lattice_angstrom": [[9.567, 5.524, 0.0], [-9.567, 5.524, 0.0], [0.0, 0.0, 47.354]], "sites_fractional": [["Ga", 0.0011, 0.5036, 0.5916], ["Ga", 0.1679, 0.8353, 0.5921], ["Ga", 1.0, 0.0042, 0.5897], ["Ga", 0.1689, 0.3369, 0.5952], ["Ga", 0.3371, 0.6719, 0.5947], ["Ga", 0.3348, 0.1681, 0.5914], ["Ga", 0.5, 0.4955, 0.5913], ["Ga", 0.6643, 0.8373, 0.5914], ["Ga", 0.4997, 0.0034, 0.5904], ["Ga", 0.6737, 0.3356, 0.5924], ["Ga", 0.8377, 0.6733, 0.5945], ["Ga", 0.8314, 0.166, 0.5919], ["N", 0.1696, 0.6686, 0.5793], ["N", 0.3317, 0.0008, 0.5781], ["N", 0.1696, 0.1723, 0.5791], ["N", 0.3352, 0.5038, 0.5802], ["N", 0.4988, 0.8343, 0.578], ["N", 0.5044, 0.3317, 0.5783], ["N", 0.6679, 0.6695, 0.5804], ["N", 0.83, 0.0005, 0.5777], ["N", 0.6683, 0.169, 0.5781], ["N", 0.8351, 0.5063, 0.5794], ["N", 0.0016, 0.8364, 0.5789], ["N", 0.0006, 0.3343, 0.5798], ["Ga", 0.1678, 0.6671, 0.5379], ["Ga", 0.3328, 0.9999, 0.5372], ["Ga", 0.1677, 0.1685, 0.5377], ["Ga", 0.333, 0.5007, 0.5385], ["Ga", 0.4993, 0.8326, 0.5373], ["Ga", 0.5008, 0.3328, 0.5374], ["Ga", 0.6673, 0.6672, 0.5382], ["Ga", 0.8322, 0.0001, 0.5369], ["Ga", 0.6671, 0.1672, 0.5372], ["Ga", 0.8334, 0.5011, 0.5379], ["Ga", 0.0, 0.8329, 0.5377], ["Ga", 0.0006, 0.3333, 0.5382], ["N", 0.0, 0.5, 0.5242], ["N", 0.1667, 0.8333, 0.5242], ["N", 0.0, 0.0, 0.5242], ["N", 0.1667, 0.3333, 0.5242], ["N", 0.3333, 0.6667, 0.5242], ["N", 0.3333, 0.1667, 0.5242], ["N", 0.5, 0.5, 0.5242], ["N", 0.6667, 0.8333, 0.5242], ["N", 0.5, 0.0, 0.5242], ["N", 0.6667, 0.3333, 0.5242], ["N", 0.8333, 0.6667, 0.5242], ["N", 0.8333, 0.1667, 0.5242], ["Ga", 0.0, 0.5, 0.4828], ["Ga", 0.1667, 0.8333, 0.4828], ["Ga", 0.0, 0.0, 0.4828], ["Ga", 0.1667, 0.3333, 0.4828], ["Ga", 0.3333, 0.6667, 0.4828], ["Ga", 0.3333, 0.1667, 0.4828], ["Ga", 0.5, 0.5, 0.4828], ["Ga", 0.6667, 0.8333, 0.4828], ["Ga", 0.5, 0.0, 0.4828], ["Ga", 0.6667, 0.3333, 0.4828], ["Ga", 0.8333, 0.6667, 0.4828], ["Ga", 0.8333, 0.1667, 0.4828], ["N", 0.1667, 0.6667, 0.4693], ["N", 0.3333, 1.0, 0.4693], ["N", 0.1667, 0.1667, 0.4693], ["N", 0.3333, 0.5, 0.4693], ["N", 0.5, 0.8333, 0.4693], ["N", 0.5, 0.3333, 0.4693], ["N", 0.6667, 0.6667, 0.4693], ["N", 0.8333, 1.0, 0.4693], ["N", 0.6667, 0.1667, 0.4693], ["N", 0.8333, 0.5, 0.4693], ["N", 0.0, 0.8333, 0.4693], ["N", 1.0, 0.3333, 0.4693], ["Ga", 0.1667, 0.6667, 0.428], ["Ga", 0.3333, 1.0, 0.428], ["Ga", 0.1667, 0.1667, 0.428], ["Ga", 0.3333, 0.5, 0.428], ["Ga", 0.5, 0.8333, 0.428], ["Ga", 0.5, 0.3333, 0.428], ["Ga", 0.6667, 0.6667, 0.428], ["Ga", 0.8333, 1.0, 0.428], ["Ga", 0.6667, 0.1667, 0.428], ["Ga", 0.8333, 0.5, 0.428], ["Ga", 0.0, 0.8333, 0.428], ["Ga", 1.0, 0.3333, 0.428], ["N", 0.0, 0.5, 0.4145], ["N", 0.1667, 0.8333, 0.4145], ["N", 0.0, 0.0, 0.4145], ["N", 0.1667, 0.3333, 0.4145], ["N", 0.3333, 0.6667, 0.4145], ["N", 0.3333, 0.1667, 0.4145], ["N", 0.5, 0.5, 0.4145], ["N", 0.6667, 0.8333, 0.4145], ["N", 0.5, 0.0, 0.4145], ["N", 0.6667, 0.3333, 0.4145], ["N", 0.8333, 0.6667, 0.4145], ["N", 0.8333, 0.1667, 0.4145], ["Ga", 0.0, 0.5, 0.3731], ["Ga", 0.1667, 0.8333, 0.3731], ["Ga", 0.0, 0.0, 0.3731], ["Ga", 0.1667, 0.3333, 0.3731], ["Ga", 0.3333, 0.6667, 0.3731], ["Ga", 0.3333, 0.1667, 0.3731], ["Ga", 0.5, 0.5, 0.3731], ["Ga", 0.6667, 0.8333, 0.3731], ["Ga", 0.5, 0.0, 0.3731], ["Ga", 0.6667, 0.3333, 0.3731], ["Ga", 0.8333, 0.6667, 0.3731], ["Ga", 0.8333, 0.1667, 0.3731], ["N", 0.1667, 0.6667, 0.3596], ["N", 0.3333, 1.0, 0.3596], ["N", 0.1667, 0.1667, 0.3596], ["N", 0.3333, 0.5, 0.3596], ["N", 0.5, 0.8333, 0.3596], ["N", 0.5, 0.3333, 0.3596], ["N", 0.6667, 0.6667, 0.3596], ["N", 0.8333, 1.0, 0.3596], ["N", 0.6667, 0.1667, 0.3596], ["N", 0.8333, 0.5, 0.3596], ["N", 0.0, 0.8333, 0.3596], ["N", 1.0, 0.3333, 0.3596], ["H", 0.3333, 1.0, 0.3381], ["H", 0.1667, 0.1667, 0.3381], ["H", 0.3333, 0.5, 0.3381], ["H", 0.5, 0.8333, 0.3381], ["H", 0.6667, 0.6667, 0.3381], ["H", 0.6667, 0.1667, 0.3381], ["H", 0.8333, 0.5, 0.3381], ["H", 0.0, 0.8333, 0.3381], ["H", 1.0, 0.3333, 0.3381], ["Ga", 0.996, 0.4956, 0.0026], ["Ga", 0.1735, 0.8364, 0.9988], ["Ga", 0.9994, 0.9905, 0.9964], ["Ga", 0.1692, 0.3361, 0.0006], ["Ga", 0.3334, 0.6673, 0.9988], ["Ga", 0.3322, 0.1665, 0.9974], ["Ga", 0.5072, 0.4991, 0.9975], ["Ga", 0.6707, 0.8328, 0.0008], ["Ga", 0.5084, 0.003, 0.001], ["Ga", 0.6677, 0.3276, 0.0036], ["Ga", 0.8329, 0.6597, 0.0035], ["Ga", 0.8377, 0.1673, 0.998], ["N", 0.1665, 0.6674, 0.0129], ["N", 0.3371, 0.0025, 0.0119], ["N", 0.1639, 0.1625, 0.0116], ["N", 0.3407, 0.5042, 0.0125], ["N", 0.5011, 0.8319, 0.0131], ["N", 0.4975, 0.3282, 0.0134], ["N", 0.666, 0.6649, 0.0144], ["N", 0.8399, 0.0015, 0.0122], ["N", 0.6727, 0.1639, 0.0147], ["N", 0.8325, 0.4941, 0.0165], ["N", 0.0054, 0.8306, 0.0133], ["N", 0.0022, 0.3319, 0.0139], ["Ga", 0.167, 0.6674, 0.0546], ["Ga", 0.3337, 0.001, 0.0542], ["Ga", 0.1659, 0.1653, 0.0537], ["Ga", 0.3353, 0.5012, 0.0541], ["Ga", 0.5001, 0.8326, 0.0546], ["Ga", 0.4986, 0.3328, 0.0546], ["Ga", 0.6654, 0.6659, 0.0551], ["Ga", 0.8353, 0.001, 0.0539], ["Ga", 0.6682, 0.1662, 0.0554], ["Ga", 0.8334, 0.4995, 0.0565], ["Ga", 0.0014, 0.834, 0.0546], ["Ga", 0.9999, 0.3323, 0.0549], ["N", 0.0, 0.5, 0.0684], ["N", 0.1667, 0.8333, 0.0684], ["N", 0.0, 0.0, 0.0684], ["N", 0.1667, 0.3333, 0.0684], ["N", 0.3333, 0.6667, 0.0684], ["N", 0.3333, 0.1667, 0.0684], ["N", 0.5, 0.5, 0.0684], ["N", 0.6667, 0.8333, 0.0684], ["N", 0.5, 0.0, 0.0684], ["N", 0.6667, 0.3333, 0.0684], ["N", 0.8333, 0.6667, 0.0684], ["N", 0.8333, 0.1667, 0.0684], ["Ga", 0.0, 0.5, 0.1097], ["Ga", 0.1667, 0.8333, 0.1097], ["Ga", 0.0, 0.0, 0.1097], ["Ga", 0.1667, 0.3333, 0.1097], ["Ga", 0.3333, 0.6667, 0.1097], ["Ga", 0.3333, 0.1667, 0.1097], ["Ga", 0.5, 0.5, 0.1097], ["Ga", 0.6667, 0.8333, 0.1097], ["Ga", 0.5, 0.0, 0.1097], ["Ga", 0.6667, 0.3333, 0.1097], ["Ga", 0.8333, 0.6667, 0.1097], ["Ga", 0.8333, 0.1667, 0.1097], ["N", 0.1667, 0.6667, 0.1232], ["N", 0.3333, 1.0, 0.1232], ["N", 0.1667, 0.1667, 0.1232], ["N", 0.3333, 0.5, 0.1232], ["N", 0.5, 0.8333, 0.1232], ["N", 0.5, 0.3333, 0.1232], ["N", 0.6667, 0.6667, 0.1232], ["N", 0.8333, 1.0, 0.1232], ["N", 0.6667, 0.1667, 0.1232], ["N", 0.8333, 0.5, 0.1232], ["N", 0.0, 0.8333, 0.1232], ["N", 1.0, 0.3333, 0.1232], ["Ga", 0.1667, 0.6667, 0.1645], ["Ga", 0.3333, 1.0, 0.1645], ["Ga", 0.1667, 0.1667, 0.1645], ["Ga", 0.3333, 0.5, 0.1645], ["Ga", 0.5, 0.8333, 0.1645], ["Ga", 0.5, 0.3333, 0.1645], ["Ga", 0.6667, 0.6667, 0.1645], ["Ga", 0.8333, 1.0, 0.1645], ["Ga", 0.6667, 0.1667, 0.1645], ["Ga", 0.8333, 0.5, 0.1645], ["Ga", 0.0, 0.8333, 0.1645], ["Ga", 1.0, 0.3333, 0.1645], ["N", 0.0, 0.5, 0.1781], ["N", 0.1667, 0.8333, 0.1781], ["N", 0.0, 0.0, 0.1781], ["N", 0.1667, 0.3333, 0.1781], ["N", 0.3333, 0.6667, 0.1781], ["N", 0.3333, 0.1667, 0.1781], ["N", 0.5, 0.5, 0.1781], ["N", 0.6667, 0.8333, 0.1781], ["N", 0.5, 0.0, 0.1781], ["N", 0.6667, 0.3333, 0.1781], ["N", 0.8333, 0.6667, 0.1781], ["N", 0.8333, 0.1667, 0.1781], ["Ga", 0.0, 0.5, 0.2194], ["Ga", 0.1667, 0.8333, 0.2194], ["Ga", 0.0, 0.0, 0.2194], ["Ga", 0.1667, 0.3333, 0.2194], ["Ga", 0.3333, 0.6667, 0.2194], ["Ga", 0.3333, 0.1667, 0.2194], ["Ga", 0.5, 0.5, 0.2194], ["Ga", 0.6667, 0.8333, 0.2194], ["Ga", 0.5, 0.0, 0.2194], ["Ga", 0.6667, 0.3333, 0.2194], ["Ga", 0.8333, 0.6667, 0.2194], ["Ga", 0.8333, 0.1667, 0.2194], ["N", 0.1667, 0.6667, 0.2329], ["N", 0.3333, 1.0, 0.2329], ["N", 0.1667, 0.1667, 0.2329], ["N", 0.3333, 0.5, 0.2329], ["N", 0.5, 0.8333, 0.2329], ["N", 0.5, 0.3333, 0.2329], ["N", 0.6667, 0.6667, 0.2329], ["N", 0.8333, 1.0, 0.2329], ["N", 0.6667, 0.1667, 0.2329], ["N", 0.8333, 0.5, 0.2329], ["N", 0.0, 0.8333, 0.2329], ["N", 1.0, 0.3333, 0.2329], ["H", 0.3333, 1.0, 0.2544], ["H", 0.1667, 0.1667, 0.2544], ["H", 0.3333, 0.5, 0.2544], ["H", 0.5, 0.8333, 0.2544], ["H", 0.6667, 0.6667, 0.2544], ["H", 0.6667, 0.1667, 0.2544], ["H", 0.8333, 0.5, 0.2544], ["H", 0.0, 0.8333, 0.2544], ["H", 1.0, 0.3333, 0.2544], ["Si", 0.6995, 0.845, 0.9296], ["Si", 0.6809, 0.9224, 0.8147], ["O", 0.3202, 0.2325, 0.7743], ["O", 0.767, 0.7947, 0.6729], ["O", 0.7357, 0.4518, 0.9196], ["O", 0.1611, 0.9844, 0.8031], ["O", 0.3179, 0.4533, 0.7975], ["O", 0.2536, 0.8414, 0.6825], ["O", 0.5291, 0.0171, 0.962], ["O", 0.4093, 0.5963, 0.7504], ["Zr", 0.9822, 0.4226, 0.8701], ["Zr", 0.4046, 0.8857, 0.9363], ["O", 0.3903, 0.2246, 0.8809], ["O", 0.9584, 0.8087, 0.8379], ["O", 0.6932, 0.0267, 0.8412], ["O", 0.0854, 0.2018, 0.7928], ["N", 0.837, 0.2277, 0.889], ["O", 0.7902, 0.9851, 0.9122], ["N", 0.6006, 0.4697, 0.6806], ["Zr", 0.238, 0.0062, 0.6599], ["O", 0.7765, 0.4024, 0.7406], ["Si", 0.4308, 0.8593, 0.7776], ["O", 0.1982, 0.3716, 0.9625], ["O", 0.5973, 0.1434, 0.729], ["O", 0.0365, 0.0932, 0.7401], ["O", 0.2248, 0.3456, 0.7217], ["Zr", 0.7524, 0.5279, 0.7105], ["O", 0.9649, 0.2013, 0.6745], ["O", 0.9168, 0.5704, 0.807], ["Zr", 0.896, 0.7401, 0.8807], ["Zr", 0.1145, 0.6361, 0.9372], ["O", 0.8425, 0.6945, 0.6331], ["O", 0.1769, 0.3517, 0.6335], ["O", 0.6025, 0.2792, 0.7905], ["O", 0.6902, 0.8486, 0.9627], ["O", 0.9845, 0.4922, 0.9631], ["Si", 0.4089, 0.0907, 0.8755], ["O", 0.2987, 0.1622, 0.957], ["N", 0.3567, 0.7115, 0.6352], ["O", 0.7072, 0.6954, 0.8682], ["Zr", 0.8272, 0.3256, 0.9334], ["O", 0.029, 0.9152, 0.6703], ["O", 0.4986, 0.9972, 0.6289], ["O", 0.6045, 0.7591, 0.8241], ["O", 0.1653, 0.8328, 0.6315], ["Zr", 0.3266, 0.3529, 0.9393], ["N", 0.8145, 0.6277, 0.965], ["O", 0.8061, 0.3033, 0.84], ["Si", 0.4037, 0.6583, 0.9002], ["O", 0.4389, 0.1173, 0.6781], ["O", 0.1278, 0.3642, 0.8679], ["O", 0.6429, 0.8556, 0.6321], ["Zr", 0.8985, 0.3368, 0.657], ["O", 0.9128, 0.6526, 0.6845], ["O", 0.7603, 0.324, 0.6885], ["O", 0.9743, 0.0183, 0.6272], ["O", 0.308, 0.6951, 0.9602], ["Zr", 0.0138, 0.2572, 0.7549], ["Si", 0.2953, 0.5539, 0.775], ["Si", 0.5042, 0.8701, 0.6444], ["O", 0.6851, 0.3393, 0.9647], ["O", 0.3459, 0.992, 0.9051], ["Si", 0.2542, 0.286, 0.7985], ["O", 0.4614, 0.32, 0.7295], ["O", 0.5091, 0.463, 0.6294], ["O", 0.3478, 0.1627, 0.6305], ["Zr", 0.5348, 0.2993, 0.6549], ["O", 0.8745, 0.2296, 0.7247], ["O", 0.4684, 0.4961, 0.8486], ["Zr", 0.4313, 0.9634, 0.708], ["O", 0.5718, 0.1327, 0.8728], ["O", 0.3326, 0.7023, 0.7894], ["O", 0.9723, 0.0793, 0.8547], ["O", 0.1733, 0.2022, 0.9107], ["O", 0.2175, 0.8608, 0.9549], ["O", 0.6659, 0.6151, 0.7301], ["Zr", 0.5666, 0.6119, 0.6591], ["Si", 0.8973, 0.7671, 0.9448], ["O", 0.8674, 0.2529, 0.7812], ["Zr", 0.1955, 0.3588, 0.6751], ["Si", 0.7556, 0.2683, 0.7218], ["Zr", 0.2183, 0.1576, 0.7246], ["O", 0.2537, 0.233, 0.8306], ["N", 0.3937, 0.5401, 0.6821], ["Si", 0.002, 0.6851, 0.8314], ["O", 0.1368, 0.4625, 0.764], ["N", 0.5241, 0.4665, 0.9575], ["Si", 0.5665, 0.6634, 0.8518], ["O", 0.376, 0.9629, 0.7913], ["O", 0.698, 0.3302, 0.6318], ["Zr", 0.1624, 0.0027, 0.9287], ["O", 0.316, 0.0384, 0.7321], ["O", 0.2239, 0.1764, 0.6813], ["N", 0.9995, 0.9329, 0.9574], ["O", 0.5896, 0.9321, 0.7892], ["Zr", 0.8014, 0.365, 0.7976], ["O", 0.4273, 0.8664, 0.7436], ["O", 0.0021, 0.7389, 0.9226], ["O", 0.7756, 0.7514, 0.9215], ["Zr", 0.8574, 0.0141, 0.6558], ["Zr", 0.1756, 0.6707, 0.6558], ["Zr", 0.0136, 0.0189, 0.8188], ["Si", 0.8947, 0.7619, 0.6644], ["Zr", 0.4542, 0.5004, 0.7215], ["O", 0.8302, 0.9574, 0.8023], ["Zr", 0.3064, 0.3417, 0.8669], ["O", 0.8207, 0.1588, 0.6315], ["O", 0.5372, 0.9066, 0.6778], ["O", 0.0903, 0.4786, 0.6772], ["Zr", 0.4716, 0.1948, 0.7586], ["O", 0.8448, 0.2011, 0.9595], ["O", 0.0106, 0.4678, 0.9119], ["Si", 0.7213, 0.1612, 0.8606], ["O", 0.5306, 0.7815, 0.9204], ["O", 0.367, 0.4978, 0.9053], ["N", 0.9693, 0.6081, 0.864], ["O", 0.2801, 0.694, 0.9068], ["Si", 0.6811, 0.4764, 0.95], ["O", 0.4662, 0.7082, 0.8692], ["O", 0.0031, 0.5135, 0.631], ["O", 0.0225, 0.946, 0.895], ["Si", 0.2609, 0.9338, 0.8165], ["O", 0.3332, 0.0102, 0.8464], ["O", 0.1678, 0.7681, 0.8232], ["Zr", 0.9711, 0.1217, 0.8935]]}, "structure_after_r2scan": {"lattice_angstrom": [[9.567, 5.524, 0.0], [-9.567, 5.524, 0.0], [0.0, 0.0, 47.354]], "sites_fractional": [["Ga", 0.0001, 0.5027, 0.5917], ["Ga", 0.1668, 0.834, 0.5914], ["Ga", 0.9991, 0.0037, 0.5904], ["Ga", 0.1681, 0.337, 0.5951], ["Ga", 0.3369, 0.6713, 0.5949], ["Ga", 0.335, 0.1681, 0.5909], ["Ga", 0.5, 0.4956, 0.5923], ["Ga", 0.6636, 0.8368, 0.5919], ["Ga", 0.4989, 0.0029, 0.5908], ["Ga", 0.6729, 0.3354, 0.593], ["Ga", 0.8376, 0.6734, 0.5951], ["Ga", 0.8305, 0.166, 0.5919], ["N", 0.1692, 0.6674, 0.5792], ["N", 0.3316, 0.0002, 0.5779], ["N", 0.1685, 0.1717, 0.5793], ["N", 0.3357, 0.5034, 0.5803], ["N", 0.4988, 0.8345, 0.5782], ["N", 0.5047, 0.3331, 0.5785], ["N", 0.6677, 0.6694, 0.5809], ["N", 0.8297, 0.0003, 0.5781], ["N", 0.6671, 0.1689, 0.5783], ["N", 0.8341, 0.5062, 0.5796], ["N", 0.0004, 0.8361, 0.5789], ["N", 0.9996, 0.3339, 0.5797], ["Ga", 0.1678, 0.6667, 0.5379], ["Ga", 0.333, 0.9998, 0.5372], ["Ga", 0.1672, 0.1683, 0.5379], ["Ga", 0.3333, 0.5008, 0.5387], ["Ga", 0.4993, 0.8328, 0.5375], ["Ga", 0.5012, 0.3334, 0.5375], ["Ga", 0.6673, 0.6672, 0.5385], ["Ga", 0.8322, 0.0, 0.5372], ["Ga", 0.6668, 0.1672, 0.5374], ["Ga", 0.8332, 0.5011, 0.5381], ["Ga", 0.9996, 0.833, 0.5378], ["Ga", 0.0005, 0.3333, 0.5382], ["N", 0.0, 0.5, 0.5242], ["N", 0.1667, 0.8333, 0.5242], ["N", 0.0, 0.0, 0.5242], ["N", 0.1667, 0.3333, 0.5242], ["N", 0.3333, 0.6667, 0.5242], ["N", 0.3333, 0.1667, 0.5242], ["N", 0.5, 0.5, 0.5242], ["N", 0.6667, 0.8333, 0.5242], ["N", 0.5, 0.0, 0.5242], ["N", 0.6667, 0.3333, 0.5242], ["N", 0.8333, 0.6667, 0.5242], ["N", 0.8333, 0.1667, 0.5242], ["Ga", 0.0, 0.5, 0.4828], ["Ga", 0.1667, 0.8333, 0.4828], ["Ga", 0.0, 0.0, 0.4828], ["Ga", 0.1667, 0.3333, 0.4828], ["Ga", 0.3333, 0.6667, 0.4828], ["Ga", 0.3333, 0.1667, 0.4828], ["Ga", 0.5, 0.5, 0.4828], ["Ga", 0.6667, 0.8333, 0.4828], ["Ga", 0.5, 0.0, 0.4828], ["Ga", 0.6667, 0.3333, 0.4828], ["Ga", 0.8333, 0.6667, 0.4828], ["Ga", 0.8333, 0.1667, 0.4828], ["N", 0.1667, 0.6667, 0.4693], ["N", 0.3333, 1.0, 0.4693], ["N", 0.1667, 0.1667, 0.4693], ["N", 0.3333, 0.5, 0.4693], ["N", 0.5, 0.8333, 0.4693], ["N", 0.5, 0.3333, 0.4693], ["N", 0.6667, 0.6667, 0.4693], ["N", 0.8333, 1.0, 0.4693], ["N", 0.6667, 0.1667, 0.4693], ["N", 0.8333, 0.5, 0.4693], ["N", 0.0, 0.8333, 0.4693], ["N", 1.0, 0.3333, 0.4693], ["Ga", 0.1667, 0.6667, 0.428], ["Ga", 0.3333, 1.0, 0.428], ["Ga", 0.1667, 0.1667, 0.428], ["Ga", 0.3333, 0.5, 0.428], ["Ga", 0.5, 0.8333, 0.428], ["Ga", 0.5, 0.3333, 0.428], ["Ga", 0.6667, 0.6667, 0.428], ["Ga", 0.8333, 1.0, 0.428], ["Ga", 0.6667, 0.1667, 0.428], ["Ga", 0.8333, 0.5, 0.428], ["Ga", 0.0, 0.8333, 0.428], ["Ga", 1.0, 0.3333, 0.428], ["N", 0.0, 0.5, 0.4145], ["N", 0.1667, 0.8333, 0.4145], ["N", 0.0, 0.0, 0.4145], ["N", 0.1667, 0.3333, 0.4145], ["N", 0.3333, 0.6667, 0.4145], ["N", 0.3333, 0.1667, 0.4145], ["N", 0.5, 0.5, 0.4145], ["N", 0.6667, 0.8333, 0.4145], ["N", 0.5, 0.0, 0.4145], ["N", 0.6667, 0.3333, 0.4145], ["N", 0.8333, 0.6667, 0.4145], ["N", 0.8333, 0.1667, 0.4145], ["Ga", 0.0, 0.5, 0.3731], ["Ga", 0.1667, 0.8333, 0.3731], ["Ga", 0.0, 0.0, 0.3731], ["Ga", 0.1667, 0.3333, 0.3731], ["Ga", 0.3333, 0.6667, 0.3731], ["Ga", 0.3333, 0.1667, 0.3731], ["Ga", 0.5, 0.5, 0.3731], ["Ga", 0.6667, 0.8333, 0.3731], ["Ga", 0.5, 0.0, 0.3731], ["Ga", 0.6667, 0.3333, 0.3731], ["Ga", 0.8333, 0.6667, 0.3731], ["Ga", 0.8333, 0.1667, 0.3731], ["N", 0.1667, 0.6667, 0.3596], ["N", 0.3333, 1.0, 0.3596], ["N", 0.1667, 0.1667, 0.3596], ["N", 0.3333, 0.5, 0.3596], ["N", 0.5, 0.8333, 0.3596], ["N", 0.5, 0.3333, 0.3596], ["N", 0.6667, 0.6667, 0.3596], ["N", 0.8333, 1.0, 0.3596], ["N", 0.6667, 0.1667, 0.3596], ["N", 0.8333, 0.5, 0.3596], ["N", 0.0, 0.8333, 0.3596], ["N", 1.0, 0.3333, 0.3596], ["H", 0.3333, 1.0, 0.3381], ["H", 0.1667, 0.1667, 0.3381], ["H", 0.3333, 0.5, 0.3381], ["H", 0.5, 0.8333, 0.3381], ["H", 0.6667, 0.6667, 0.3381], ["H", 0.6667, 0.1667, 0.3381], ["H", 0.8333, 0.5, 0.3381], ["H", 0.0, 0.8333, 0.3381], ["H", 1.0, 0.3333, 0.3381], ["Ga", 0.9944, 0.4959, 0.0023], ["Ga", 0.1708, 0.8352, 0.9984], ["Ga", 0.997, 0.9894, 0.9962], ["Ga", 0.1664, 0.335, 0.0012], ["Ga", 0.3304, 0.6666, 0.9987], ["Ga", 0.3297, 0.1657, 0.9975], ["Ga", 0.5046, 0.4991, 0.9979], ["Ga", 0.6679, 0.8325, 0.0008], ["Ga", 0.5057, 0.0024, 0.001], ["Ga", 0.6652, 0.3276, 0.0035], ["Ga", 0.8305, 0.6595, 0.0033], ["Ga", 0.8352, 0.1675, 0.9979], ["N", 0.1645, 0.6668, 0.013], ["N", 0.3347, 0.0017, 0.012], ["N", 0.1618, 0.1616, 0.0118], ["N", 0.3383, 0.5037, 0.0126], ["N", 0.4985, 0.8314, 0.0131], ["N", 0.4952, 0.3278, 0.0135], ["N", 0.664, 0.6651, 0.0145], ["N", 0.8377, 0.0015, 0.0121], ["N", 0.6703, 0.1638, 0.0146], ["N", 0.8306, 0.494, 0.0164], ["N", 0.0032, 0.8297, 0.0134], ["N", 0.9997, 0.3319, 0.014], ["Ga", 0.1667, 0.6674, 0.0545], ["Ga", 0.3332, 0.0007, 0.0541], ["Ga", 0.1655, 0.1651, 0.0537], ["Ga", 0.3351, 0.5014, 0.0541], ["Ga", 0.4996, 0.8325, 0.0545], ["Ga", 0.4983, 0.3326, 0.0546], ["Ga", 0.6652, 0.666, 0.0551], ["Ga", 0.8351, 0.0011, 0.0538], ["Ga", 0.6679, 0.1661, 0.0553], ["Ga", 0.8333, 0.4995, 0.0563], ["Ga", 0.0012, 0.8338, 0.0545], ["Ga", 0.9995, 0.3324, 0.0549], ["N", 0.0, 0.5, 0.0684], ["N", 0.1667, 0.8333, 0.0684], ["N", 0.0, 0.0, 0.0684], ["N", 0.1667, 0.3333, 0.0684], ["N", 0.3333, 0.6667, 0.0684], ["N", 0.3333, 0.1667, 0.0684], ["N", 0.5, 0.5, 0.0684], ["N", 0.6667, 0.8333, 0.0684], ["N", 0.5, 0.0, 0.0684], ["N", 0.6667, 0.3333, 0.0684], ["N", 0.8333, 0.6667, 0.0684], ["N", 0.8333, 0.1667, 0.0684], ["Ga", 0.0, 0.5, 0.1097], ["Ga", 0.1667, 0.8333, 0.1097], ["Ga", 0.0, 0.0, 0.1097], ["Ga", 0.1667, 0.3333, 0.1097], ["Ga", 0.3333, 0.6667, 0.1097], ["Ga", 0.3333, 0.1667, 0.1097], ["Ga", 0.5, 0.5, 0.1097], ["Ga", 0.6667, 0.8333, 0.1097], ["Ga", 0.5, 0.0, 0.1097], ["Ga", 0.6667, 0.3333, 0.1097], ["Ga", 0.8333, 0.6667, 0.1097], ["Ga", 0.8333, 0.1667, 0.1097], ["N", 0.1667, 0.6667, 0.1232], ["N", 0.3333, 1.0, 0.1232], ["N", 0.1667, 0.1667, 0.1232], ["N", 0.3333, 0.5, 0.1232], ["N", 0.5, 0.8333, 0.1232], ["N", 0.5, 0.3333, 0.1232], ["N", 0.6667, 0.6667, 0.1232], ["N", 0.8333, 1.0, 0.1232], ["N", 0.6667, 0.1667, 0.1232], ["N", 0.8333, 0.5, 0.1232], ["N", 0.0, 0.8333, 0.1232], ["N", 1.0, 0.3333, 0.1232], ["Ga", 0.1667, 0.6667, 0.1645], ["Ga", 0.3333, 1.0, 0.1645], ["Ga", 0.1667, 0.1667, 0.1645], ["Ga", 0.3333, 0.5, 0.1645], ["Ga", 0.5, 0.8333, 0.1645], ["Ga", 0.5, 0.3333, 0.1645], ["Ga", 0.6667, 0.6667, 0.1645], ["Ga", 0.8333, 1.0, 0.1645], ["Ga", 0.6667, 0.1667, 0.1645], ["Ga", 0.8333, 0.5, 0.1645], ["Ga", 0.0, 0.8333, 0.1645], ["Ga", 1.0, 0.3333, 0.1645], ["N", 0.0, 0.5, 0.1781], ["N", 0.1667, 0.8333, 0.1781], ["N", 0.0, 0.0, 0.1781], ["N", 0.1667, 0.3333, 0.1781], ["N", 0.3333, 0.6667, 0.1781], ["N", 0.3333, 0.1667, 0.1781], ["N", 0.5, 0.5, 0.1781], ["N", 0.6667, 0.8333, 0.1781], ["N", 0.5, 0.0, 0.1781], ["N", 0.6667, 0.3333, 0.1781], ["N", 0.8333, 0.6667, 0.1781], ["N", 0.8333, 0.1667, 0.1781], ["Ga", 0.0, 0.5, 0.2194], ["Ga", 0.1667, 0.8333, 0.2194], ["Ga", 0.0, 0.0, 0.2194], ["Ga", 0.1667, 0.3333, 0.2194], ["Ga", 0.3333, 0.6667, 0.2194], ["Ga", 0.3333, 0.1667, 0.2194], ["Ga", 0.5, 0.5, 0.2194], ["Ga", 0.6667, 0.8333, 0.2194], ["Ga", 0.5, 0.0, 0.2194], ["Ga", 0.6667, 0.3333, 0.2194], ["Ga", 0.8333, 0.6667, 0.2194], ["Ga", 0.8333, 0.1667, 0.2194], ["N", 0.1667, 0.6667, 0.2329], ["N", 0.3333, 1.0, 0.2329], ["N", 0.1667, 0.1667, 0.2329], ["N", 0.3333, 0.5, 0.2329], ["N", 0.5, 0.8333, 0.2329], ["N", 0.5, 0.3333, 0.2329], ["N", 0.6667, 0.6667, 0.2329], ["N", 0.8333, 1.0, 0.2329], ["N", 0.6667, 0.1667, 0.2329], ["N", 0.8333, 0.5, 0.2329], ["N", 0.0, 0.8333, 0.2329], ["N", 1.0, 0.3333, 0.2329], ["H", 0.3333, 1.0, 0.2544], ["H", 0.1667, 0.1667, 0.2544], ["H", 0.3333, 0.5, 0.2544], ["H", 0.5, 0.8333, 0.2544], ["H", 0.6667, 0.6667, 0.2544], ["H", 0.6667, 0.1667, 0.2544], ["H", 0.8333, 0.5, 0.2544], ["H", 0.0, 0.8333, 0.2544], ["H", 1.0, 0.3333, 0.2544], ["Si", 0.6938, 0.8453, 0.9297], ["Si", 0.6685, 0.9124, 0.8151], ["O", 0.3468, 0.2472, 0.7855], ["O", 0.7691, 0.7952, 0.6738], ["O", 0.7262, 0.4503, 0.9195], ["O", 0.1507, 0.978, 0.8034], ["O", 0.2864, 0.445, 0.8023], ["O", 0.2511, 0.8374, 0.6815], ["O", 0.5218, 0.014, 0.962], ["O", 0.4051, 0.5698, 0.7544], ["Zr", 0.9669, 0.4139, 0.8696], ["Zr", 0.3973, 0.8811, 0.9366], ["O", 0.378, 0.2141, 0.8808], ["O", 0.9453, 0.8004, 0.8379], ["O", 0.6766, 0.0155, 0.8413], ["O", 0.0836, 0.1874, 0.7905], ["N", 0.8211, 0.2221, 0.8888], ["O", 0.7852, 0.9878, 0.9134], ["N", 0.5994, 0.463, 0.6825], ["Zr", 0.2369, 0.0012, 0.6579], ["O", 0.7836, 0.394, 0.7422], ["Si", 0.4172, 0.8477, 0.7776], ["O", 0.1895, 0.3674, 0.963], ["O", 0.5826, 0.1402, 0.7292], ["O", 0.0321, 0.0775, 0.7379], ["O", 0.2094, 0.3283, 0.7201], ["Zr", 0.7568, 0.5201, 0.712], ["O", 0.9605, 0.2015, 0.6746], ["O", 0.9019, 0.5596, 0.807], ["Zr", 0.8852, 0.7367, 0.8808], ["Zr", 0.1059, 0.6329, 0.9362], ["O", 0.8466, 0.695, 0.6338], ["O", 0.1741, 0.3548, 0.6332], ["O", 0.5998, 0.2449, 0.7881], ["O", 0.6812, 0.8445, 0.9628], ["O", 0.9804, 0.4945, 0.9631], ["Si", 0.3968, 0.0804, 0.8753], ["O", 0.2939, 0.1604, 0.9573], ["N", 0.3553, 0.7085, 0.6354], ["O", 0.6928, 0.6842, 0.8688], ["Zr", 0.8169, 0.3231, 0.9333], ["O", 0.0349, 0.9124, 0.6719], ["O", 0.4963, 0.9948, 0.6293], ["O", 0.5943, 0.7484, 0.8241], ["O", 0.1639, 0.8293, 0.6305], ["Zr", 0.3193, 0.3504, 0.9402], ["N", 0.8074, 0.6271, 0.9649], ["O", 0.7974, 0.2944, 0.8387], ["Si", 0.3969, 0.6548, 0.9002], ["O", 0.43, 0.1131, 0.6786], ["O", 0.1052, 0.3416, 0.8713], ["O", 0.6421, 0.8554, 0.6326], ["Zr", 0.8947, 0.3357, 0.6575], ["O", 0.9102, 0.6504, 0.6855], ["O", 0.7588, 0.3198, 0.6901], ["O", 0.972, 0.012, 0.6283], ["O", 0.3028, 0.6923, 0.9602], ["Zr", 0.0105, 0.2415, 0.7528], ["Si", 0.2806, 0.5392, 0.776], ["Si", 0.5015, 0.867, 0.6447], ["O", 0.6782, 0.3391, 0.9647], ["O", 0.336, 0.9847, 0.905], ["Si", 0.2427, 0.2818, 0.8025], ["O", 0.421, 0.2883, 0.7324], ["O", 0.5105, 0.4648, 0.6306], ["O", 0.3518, 0.161, 0.6295], ["Zr", 0.5305, 0.2956, 0.6554], ["O", 0.8534, 0.2005, 0.7255], ["O", 0.4539, 0.4838, 0.8491], ["Zr", 0.4239, 0.9589, 0.7084], ["O", 0.5592, 0.1262, 0.8716], ["O", 0.3143, 0.6905, 0.7883], ["O", 0.9403, 0.0577, 0.855], ["O", 0.1695, 0.2006, 0.9108], ["O", 0.2104, 0.8566, 0.9552], ["O", 0.6572, 0.587, 0.7334], ["Zr", 0.5664, 0.6077, 0.6616], ["Si", 0.8912, 0.7665, 0.9446], ["O", 0.8747, 0.2456, 0.7817], ["Zr", 0.1946, 0.3601, 0.675], ["Si", 0.7456, 0.2545, 0.7231], ["Zr", 0.2067, 0.1385, 0.7193], ["O", 0.2155, 0.2178, 0.8345], ["N", 0.3933, 0.5349, 0.6843], ["Si", 0.9853, 0.6737, 0.8314], ["O", 0.1295, 0.4494, 0.7617], ["N", 0.5168, 0.4653, 0.958], ["Si", 0.5537, 0.6517, 0.8518], ["O", 0.3598, 0.9506, 0.7912], ["O", 0.6951, 0.3286, 0.6325], ["Zr", 0.1575, 0.0025, 0.9283], ["O", 0.2972, 0.019, 0.7322], ["O", 0.2227, 0.1783, 0.6771], ["N", 0.9953, 0.9317, 0.9573], ["O", 0.5734, 0.9189, 0.7899], ["Zr", 0.7991, 0.3554, 0.7942], ["O", 0.4186, 0.8586, 0.7437], ["O", 0.9945, 0.7365, 0.9224], ["O", 0.7695, 0.7515, 0.9214], ["Zr", 0.8522, 0.0139, 0.6559], ["Zr", 0.173, 0.6672, 0.6556], ["Zr", 0.0004, 0.0111, 0.8193], ["Si", 0.8966, 0.7625, 0.6652], ["Zr", 0.4472, 0.4814, 0.7235], ["O", 0.8185, 0.952, 0.8022], ["Zr", 0.2943, 0.3335, 0.8695], ["O", 0.8195, 0.1587, 0.6313], ["O", 0.5334, 0.9033, 0.6781], ["O", 0.087, 0.4778, 0.6772], ["Zr", 0.4385, 0.1653, 0.763], ["O", 0.8382, 0.2022, 0.9597], ["O", 0.998, 0.4628, 0.9115], ["Si", 0.7091, 0.1546, 0.8597], ["O", 0.5249, 0.7784, 0.9199], ["O", 0.359, 0.4943, 0.9058], ["N", 0.9541, 0.6009, 0.8644], ["O", 0.2725, 0.689, 0.9068], ["Si", 0.6738, 0.4761, 0.95], ["O", 0.4538, 0.6991, 0.8688], ["O", 0.0006, 0.5105, 0.6308], ["O", 0.0182, 0.9454, 0.8949], ["Si", 0.2447, 0.9213, 0.8169], ["O", 0.3174, 0.9966, 0.8468], ["O", 0.1517, 0.756, 0.8231], ["Zr", 0.9632, 0.1211, 0.8927]]}, "definitions": "The barrier for holes is the channel's valence edge less the insulator's, and that for electrons is the insulator's conduction edge less the channel's. By our own rule, the glass's valence edge passes over one filled level for every 20 anions, which in oxides usually puts it 0.2 to 0.7 eV under the highest, and with nitrogen can put it further. Its conduction edge passes over up to as many empty levels that are spread over fewer than ten atoms.", "run_times": ["r²SCAN and HSE06 on the channel's crystal (4 atoms): 11 s on 16 vCPUs (Intel Xeon).", "melt, quench and vibrations of the glass with PET-MAD, 6 runs (102 atoms): 2,587 to 2,703 s each on 4 vCPUs (AMD EPYC).", "r²SCAN relaxation of the glass in the DFT code, 6 runs (102 atoms): 166 to 780 s each on 16 vCPUs (AMD EPYC, Intel Xeon).", "levels of the glass in the DFT code, once with HSE06 and twice with dielectric-dependent PBE0, 6 runs (102 atoms): 200 to 334 s each on 16 vCPUs (AMD EPYC, Intel Xeon).", "melt and quench of the insulator on the channel with PET-MAD, 10 runs (293 atoms): 1,430 to 2,795 s each on 16 vCPUs (AMD EPYC, Intel Xeon).", "r²SCAN relaxation of the stack in the DFT code, 10 runs (383 atoms): 269 to 546 s each on 16 vCPUs (AMD EPYC, Intel Xeon)."]}